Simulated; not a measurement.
{"formula": "AgNbO3", "space_group": "Pbcm", "property": "electric field gradients and quadrupole couplings", "method": {"name": "r²SCAN", "program": "dft", "known_error": "In our tests on 74 crystals, 83 quadrupole couplings of various elements lay typically 10% from the measured ones, and within 25% four times in five, though small ones can be far off."}, "notes": ["The gradients are for atoms at rest. Vzz is the tensor's principal value of largest size. A coupling is the size of eQVzz/h, for the isotope's tabulated quadrupole moment Q (Stone, IAEA, INDC(NDS)-0833, 2021). A site's number counts its element's sites in the structure's order.", "The remaining notes are on the crystal's structure and ground state.", "A real form can lie above another if it is made at high pressure or temperature. DFT can also misrank two forms, as r²SCAN puts rutile above anatase, and hcp Co above bcc.", "r²SCAN puts Cu's and Ag's filled d levels too high, so such a compound's gap is typically 0.8 to 1.5 eV too narrow, and can close."], "caution": "Some of these results are doubtful; see the notes after them.", "structure": {"cell": {"a": 5.575, "b": 5.639, "c": 15.578}, "sites": [["Ag", "4c", 0.2415, 0.25, 0], ["Ag", "4d", 0.2376, 0.2201, 0.25], ["Nb", "8e", 0.2565, 0.7183, 0.125], ["O", "4c", 0.8088, 0.25, 0], ["O", "4d", 0.3053, 0.7715, 0.25], ["O", "8e", 0.0414, 0.0339, 0.6398], ["O", "8e", 0.461, 0.0413, 0.1102]], "relaxed_in": "r²SCAN", "starting_structure": "a calculated one from the Materials Project"}, "values": {"sites": {"Ag1": {"Vzz_1e21_V_per_m2": 5.08, "asymmetry": 0.01}, "Ag2": {"Vzz_1e21_V_per_m2": 4.01, "asymmetry": 0.49}, "Nb": {"Vzz_1e21_V_per_m2": 3.56, "asymmetry": 0.94, "Vzz_axis": "at 35° to its shortest bond (to O)", "isotope": "93Nb", "quadrupole_coupling_size_MHz": 27.5, "highest_NQR_line_MHz": 4.25}, "O1": {"Vzz_1e21_V_per_m2": 1.72, "asymmetry": 0.89, "isotope": "17O", "quadrupole_coupling_size_MHz": 1.07, "highest_NQR_line_MHz": 0.287}, "O2": {"Vzz_1e21_V_per_m2": 1.45, "asymmetry": 0.9, "isotope": "17O", "quadrupole_coupling_size_MHz": 0.896, "highest_NQR_line_MHz": 0.241}, "O3": {"Vzz_1e21_V_per_m2": -0.63, "asymmetry": 0.48, "isotope": "17O", "quadrupole_coupling_size_MHz": 0.388, "highest_NQR_line_MHz": 0.112}, "O4": {"Vzz_1e21_V_per_m2": 0.9, "asymmetry": 0.84, "isotope": "17O", "quadrupole_coupling_size_MHz": 0.557, "highest_NQR_line_MHz": 0.151}}}, "ground_state": {"method": "r²SCAN", "program": "dft", "energy_above_hull_meV_per_atom": 15, "magnetic_order": "none"}, "notes_on_the_results": {"notes": ["By Löwdin's projections, Nb's d orbitals hold 3.08 electrons, and dxy + dx²−y² − (dxz + dyz)/2 − dz² is +0.02, with z along the axis of Vzz. These counts move charge from anions to cations, so they compare only between sites with like neighbours, and to about 0.03 electron. A positive imbalance makes Vzz more positive, but uneven p orbitals, which aren't counted, often outweigh it.", "Where the asymmetry is near 1, Vzz's sign and axis say little.", "The remaining notes are on the crystal's structure and ground state.", "The crystal's relaxation began in space group Pmc2_1 with 40 atoms in the primitive cell, and ended within 0.03 Å of the higher symmetry of space group Pbcm.", "The crystal lies 15 meV per atom above another structure of this formula, one built by analogy in space group C2/m."]}, "run_times": {"this_property": ["r²SCAN single point with electric field gradients (40 atoms, 100 k-points): 36 s on 16 vCPUs (AMD EPYC).", "r²SCAN single point (40 atoms, 100 k-points): 70 s on 16 vCPUs (AMD EPYC).", "Together these used 28 vCPU-minutes."]}}